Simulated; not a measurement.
{"reaction": "WHBr4 → WBr3 + HBr", "what": "Reductive elimination of H–Br from tetrabromohydridotungsten, in the gas", "about": "Each species is calculated as one uncharged molecule in vacuum, in its lowest form found, whatever its form in a real solid, liquid or vapour. Molecules are chosen to fill series, and some have never been made.", "series": ["Reductive elimination of H–Br from MHBr4, in the gas", "Reductive elimination of H–X from WHX4, in the gas"], "method": {"program": "The DFT code, in Gaussian basis sets, with all electrons and scalar relativity (X2C).", "structures": "Shapes, conformers and spins were searched with the learned potential OrbMol-v2. The lowest few of each spin were then relaxed in PBE0-D3(BJ), which also gave the harmonic vibrations. That used x2c-TZVPPall on C and H, and the energies' basis on other atoms.", "energies": "Single points on those structures, each with a search for lower electronic states, in x2c-TZVPPall (quadruple zeta from K on) with added diffuse functions, and with no counterpoise correction. Open shells are unrestricted, and so is a singlet where that lowers it. Each species has the spin that is lowest in ωB97M-V, which is the main method. ωB97M(2) is a double hybrid. Its second-order term can fail badly for a partly filled d shell, above all in the first row.", "CCSD(T)": "On restricted Hartree–Fock orbitals, in x2c-TZVPPall, plus MP2's change on going to x2c-QZVPPall with added diffuse functions. Hf to Hg instead have cc-pwCVTZ-PP and cc-pwCVQZ-PP, with core potentials. The valence is correlated, with any shells just under it, and the rest is frozen. It isn't extrapolated to a complete basis.", "thermal_terms": "An ideal gas at 1 bar, of rigid rotors with PBE0-D3(BJ)'s unscaled harmonic vibrations. The entropy of modes under about 100 cm⁻¹ is damped by Grimme's formula. Only one conformer counts, so entropies and free energies of floppy molecules are rough. All the methods share these terms, and the spin–orbit shift.", "charges_and_bond_orders": "Intrinsic charges and spin populations come from the DFT code's own form of intrinsic atomic orbitals, and bond orders are Wiberg–Mayer indices in similar orbitals.", "spin_orbit_coupling": "Its shift is that of self-consistent two-component PBE0, in a triple-zeta basis with spin–orbit core potentials on heavy atoms. A light degenerate radical has its first-order lowering instead, and a free F, Cl or Br atom has its hydride's shift plus that lowering (an atom's from the DFT code's built-in PBE atom)."}, "check_against_measurements": "This reaction counts as unchecked, as the check had too few cases like it. On 16 measured enthalpies of reductive elimination (of H2, CH4, SiH4 or a halogen, mostly from groups 13 and 14), ωB97M-V is off by a mean of 11 kJ/mol (3.7%), and passes the marks that were set beforehand.", "check_of_the_search": "Of 139 random reactions that were searched again, with 2.5 times the effort and other random starts, 0 of 263 species and 2 of 32 saddles came out over 4 kJ/mol lower. The largest fall in a barrier was 41 kJ/mol (13%). The reaction enthalpies moved by a mean of 0.1 kJ/mol (0.04%). That leaves out 1 whose repeat hadn't ended.", "doubts": ["Some of these results are doubtful; see the notes after them."], "products_less_reactants": {"enthalpy_at_298_K_kJ_per_mol": {"ωB97M-V": 121.4, "PBE0-D3(BJ)": 142.6, "r²SCAN-D4": 161.8, "ωB97M(2)": 149.0, "CCSD(T)": 136.3}, "agreement": "The 5 values agree on its sign. They span 40 kJ/mol, or 33% of ωB97M-V's.", "its_parts_kJ_per_mol": {"ωB97M-V electronic energy": 124.7, "spin–orbit shift": 2.1, "PBE0-D3(BJ) zero-point energy": -8.0, "heating to 298 K": 2.6}, "PBE0-D3(BJ)_entropy_at_298_K_J_per_mol_K": 148, "ωB97M-V_Gibbs_energy_at_1_bar_kJ_per_mol": {"298 K": 77, "500 K": 46, "700 K": 15}, "D3(BJ)_dispersion's_part_of_PBE0's_value_kJ_per_mol": 13.9}, "barrier": {"path": "One step, in the reactant's spin, in which a hydrogen moves from the centre to the ligand, which leaves. No other mechanism was searched, and one may be faster. No saddle in the product's spin was searched, nor the crossing to it, so the real rate may be higher or lower by powers of ten.", "search": "It's the lowest found in 16 tries with the learned potential OrbMol-v2, refined in PBE0-D3(BJ). It was followed downhill to both sides in PBE0-D3(BJ) too.", "check_against_measurements": "This reaction counts as unchecked, as the check had too few cases like it. A check on 9 measured activation energies (of β-hydride elimination from alkyls of B, Al and Ga, and of the decay of SiH4, Si2H6 and GeH4) missed its marks, as only 5 gave a saddle in PBE0. With ωB97M-V added for such saddles, 9 of the same cases give one, and ωB97M-V is off by a mean of 10 kJ/mol (6.3%), and most on Si2H6, whose saddle lies under its products. Its changes between like molecules are 83% off, and too few are clear for a verdict.", "notes": ["The saddle is a doublet, and leads to products of that spin or to their complex. Reaching the quartet product needs a change of spin, and a saddle in that spin may lie lower."], "from_the_separate_reactants_to_the_saddle_without_tunnelling": {"enthalpy_at_298_K_kJ_per_mol": {"ωB97M-V": 167.3, "PBE0-D3(BJ)": 190.5, "r²SCAN-D4": 201.1, "ωB97M(2)": 192.6, "CCSD(T)": 194.7}, "agreement": "The 5 values agree on its sign. They span 34 kJ/mol, or 20% of ωB97M-V's.", "its_parts_kJ_per_mol": {"ωB97M-V electronic energy": 177.2, "spin–orbit shift": -4.4, "PBE0-D3(BJ) zero-point energy": -7.9, "heating to 298 K": 2.4}, "PBE0-D3(BJ)_entropy_at_298_K_J_per_mol_K": 25, "ωB97M-V_Gibbs_energy_at_1_bar_kJ_per_mol": {"298 K": 160, "500 K": 156, "700 K": 154}, "D3(BJ)_dispersion's_part_of_PBE0's_value_kJ_per_mol": 1.9}, "saddle_in_PBE0-D3(BJ)": {"imaginary_wavenumber_cm⁻¹": 503, "breaking": [{"bond": "W–H", "length_Å": 2.616, "order": 0.07}, {"bond": "W–Br", "length_Å": 2.841, "order": 0.32}], "forming": [{"bond": "Br–H", "length_Å": 1.441, "order": 0.89}], "moving_hydrogen's_intrinsic_charge_e": 0.18, "centre's_intrinsic_charge_e": 0.7, "atoms_Å": "W 0.000 0.000 0.000; H -1.177 0.395 2.302; Br -1.735 1.161 -1.176; Br -0.037 -2.256 -0.698; Br 2.292 0.629 0.337; Br -0.580 1.702 2.200"}}, "rates": {"method": "Transition-state theory for this one path, with no tunnelling or recrossing. It's capped where the step or its reverse would outrun the collisions of hard spheres 5 Å across. No saddle in the product's spin was searched, nor the crossing to it, so the real rate may be higher or lower by powers of ten. It's the forward rate alone, in the high-pressure limit, so a small molecule at a reactor's pressure can be far slower, and a surface far faster. The rates aren't checked against measurements, and an error of 10 kJ/mol changes one 8-fold at 300 °C. The methods share their entropies, whose error can be tenfold too, and isn't in the spread.", "200 °C": {"log10_of_the_rate_per_s": {"ωB97M-V": -4.3, "PBE0-D3(BJ)": -6.9, "r²SCAN-D4": -8.1, "ωB97M(2)": -7.1, "CCSD(T)": -7.4}, "spread_across_methods_in_powers_of_ten": 3.7, "in_ωB97M-V": {"set_by": "the saddle", "ΔH_kJ_per_mol": 167, "log10_of_the_prefactor_of_exp(−ΔH/RT)_per_s": 14.1}}, "300 °C": {"log10_of_the_rate_per_s": {"ωB97M-V": -1.1, "PBE0-D3(BJ)": -3.2, "r²SCAN-D4": -4.2, "ωB97M(2)": -3.4, "CCSD(T)": -3.6}, "spread_across_methods_in_powers_of_ten": 3.1, "in_ωB97M-V": {"set_by": "the saddle", "ΔH_kJ_per_mol": 167, "log10_of_the_prefactor_of_exp(−ΔH/RT)_per_s": 14.1}}, "400 °C": {"log10_of_the_rate_per_s": {"ωB97M-V": 1.2, "PBE0-D3(BJ)": -0.6, "r²SCAN-D4": -1.4, "ωB97M(2)": -0.8, "CCSD(T)": -1.0}, "spread_across_methods_in_powers_of_ten": 2.6, "in_ωB97M-V": {"set_by": "the saddle", "ΔH_kJ_per_mol": 166, "log10_of_the_prefactor_of_exp(−ΔH/RT)_per_s": 14.1}}}, "species": [{"species": "WHBr4", "name": "tetrabromohydridotungsten", "formula": "HBr4W", "spin": "doublet", "⟨S²⟩_in_ωB97M-V": 0.757, "starts_relaxed": {"by the learned potential": 16, "by DFT, until clearly higher": 5}, "in_PBE0-D3(BJ)": {"bonds_to_the_centre": [{"ligand": "H", "count": 1, "distances_Å": {"W–H": 1.671}, "bond_order": 0.81, "relaxed_force_constant_N_per_m": 257, "ligand's_intrinsic_charge_e": -0.1}, {"ligand": "Br", "count": 2, "distances_Å": {"W–Br": 2.419}, "bond_order": 0.98, "relaxed_force_constant_N_per_m": 201, "ligand's_intrinsic_charge_e": -0.24}, {"ligand": "Br", "count": 2, "distances_Å": {"W–Br": 2.372}, "bond_order": 1.08, "relaxed_force_constant_N_per_m": 178, "ligand's_intrinsic_charge_e": -0.19}], "angles_degrees": {"Br–W–Br": [98, 116, 149], "Br–W–H": [74, 75, 122]}, "centre's_charge_e": {"intrinsic": 0.96, "Bader": 1.86}, "centre's_intrinsic_spin_population": 0.88, "dipole_moment_D": 0.45, "highest_filled_level_eV": -6.42, "orbital_gap_eV": 2.52, "zero_point_energy_kJ_per_mol": 29.9, "entropy_at_298_K_J_per_mol_K": 427, "strongest_harmonic_infrared_bands_[cm⁻¹,km/mol]": [[236, 3], [263, 154], [271, 10], [913, 6], [2109, 28]], "atoms_Å": "W 0.000 0.000 0.000; H -0.641 -0.709 1.371; Br -2.397 0.007 -0.328; Br 0.598 -1.267 -1.913; Br 1.902 -0.555 1.388; Br 0.367 2.337 -0.154"}}, {"species": "WBr3", "name": "tungsten tribromide", "formula": "Br3W", "spin": "quartet", "⟨S²⟩_in_ωB97M-V": 3.765, "spins_tried": ["doublet", "quartet"], "electronic_energies_of_other_low_spins_over_this_one_kJ_per_mol": {"broken-symmetry doublet (a mixture of spins, with ⟨S²⟩ = 1.60 in ωB97M-V)": {"ωB97M-V": 52.6, "PBE0-D3(BJ)": 59.4, "r²SCAN-D4": 43.6, "ωB97M(2)": 54.6}}, "starts_relaxed": {"by the learned potential": 34, "by DFT, until clearly higher": 10}, "in_PBE0-D3(BJ)": {"bonds_to_the_centre": [{"ligand": "Br", "count": 3, "distances_Å": {"W–Br": 2.38}, "bond_order": 1.03, "relaxed_force_constant_N_per_m": 247, "ligand's_intrinsic_charge_e": -0.28}], "angles_degrees": {"Br–W–Br": [120]}, "centre's_charge_e": {"intrinsic": 0.83, "Bader": 1.43}, "centre's_intrinsic_spin_population": 2.94, "dipole_moment_D": 0.0, "highest_filled_level_eV": -6.51, "orbital_gap_eV": 3.42, "zero_point_energy_kJ_per_mol": 6.1, "entropy_at_298_K_J_per_mol_K": 377, "strongest_harmonic_infrared_bands_[cm⁻¹,km/mol]": [[295, 75]], "atoms_Å": "W 0.000 0.000 0.000; Br -0.487 1.140 -2.031; Br -1.677 -0.223 1.673; Br 2.167 -0.914 0.361"}}, {"species": "HBr", "name": "hydrogen bromide", "formula": "HBr", "smiles": "Br", "spin": "singlet"}], "notes_on_the_results": {"doubts": ["ωB97M-V's barrier is 27 kJ/mol below CCSD(T)'s 205 (both electronic), so the main value is unsure.", "In ωB97M-V, the saddle is a mixture of spins (⟨S²⟩ is 1.45, against 0.75 for a pure doublet), and its energy isn't corrected for that.", "The DFT code warned of the saddle in CCSD(T) (excited root, other roots), so that method's value is less sure."]}, "run_times": ["search over shapes, conformers and spins, with the learned potential OrbMol-v2, 3 runs (2 to 6 atoms): 10 to 24 s each on 4 vCPUs (AMD EPYC).", "PBE0-D3(BJ) relaxations and vibrations, in the DFT code (6 atoms): 2,734 s on 8 vCPUs (AMD EPYC).", "single points in four functionals, with PBE0's charges and bond orders, in the DFT code, 2 runs (6 atoms): 196 to 399 s each on 8 vCPUs (AMD EPYC).", "PBE0-D3(BJ) relaxations and vibrations, in the DFT code, 2 runs (2 to 4 atoms): 6 to 4,060 s each on 4 vCPUs (AMD EPYC).", "single points in four functionals, with PBE0's charges and bond orders, in the DFT code, 3 runs (2 to 4 atoms): 10 to 533 s each on 4 vCPUs (AMD EPYC).", "PBE0 single points without and with spin–orbit coupling, in the DFT code, 4 runs (2 to 6 atoms): 3 to 443 s each on 4 vCPUs (AMD EPYC).", "CCSD(T) in a triple-zeta basis, and MP2 in a quadruple-zeta one, in the DFT code, in which at least one calculation stopped for want of memory, 2 runs (6 atoms): 148 to 746 s each on 16 vCPUs (AMD EPYC).", "CCSD(T) in a triple-zeta basis, and MP2 in a quadruple-zeta one, in the DFT code, 2 runs (6 atoms): 876 to 2,868 s each on 32 vCPUs (AMD EPYC).", "CCSD(T) in a triple-zeta basis, and MP2 in a quadruple-zeta one, in the DFT code (4 atoms): 340 s on 16 vCPUs (AMD EPYC).", "CCSD(T) in a triple-zeta basis, and MP2 in a quadruple-zeta one, in the DFT code (2 atoms): 3 s on 4 vCPUs (AMD EPYC).", "search for the saddle point, with the learned potential OrbMol-v2 (6 atoms): 65 s on 4 vCPUs (AMD EPYC).", "PBE0-D3(BJ) saddle search and vibrations, in the DFT code (6 atoms): 2,815 s on 8 vCPUs (AMD EPYC)."]}